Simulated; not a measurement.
{"material": "amorphous Si₆₉Y₃₁ oxynitride with 20% N", "nominal_atomic_percent": {"N": 12.53, "O": 50.12, "Si": 25.77, "Y": 11.58}, "how_its_cells_were_made": "The learned potential PET-MAD-S 1.6 cooled 6 melts of about 100 atoms (starting temperature 3600 to 4200 K) at 80 to 92 K/ps, with its pressure corrected to DFT's, to 45% of their starting temperature, and then to 300 K in a few ps. VASP, in r²SCAN+rVV10 without spin, then relaxed each glass's atoms and volume at 0 K. Springs kept the hot anions from pairing. So fast a quench leaves more disorder than a real glass has, and the composition may really crystallise or unmix.", "cell": "Number 5 of 6. One cell's values scatter about the glass's.", "atoms_in_the_cell": {"N": 12, "O": 50, "Si": 25, "Y": 12}, "structure": {"method": "A learned potential's quench, last relaxed in r²SCAN+rVV10 by our DFT code.", "cubic_cell_side_angstrom": 10.89, "positions_angstrom": {"N": [[4.31, 6.95, 2.64], [6.7, 1.45, 3.48], [1.71, 0.93, 9.65], [4.57, 0.62, 9.76], [6.99, 8.43, 5.78], [7.63, 6.2, 4.25], [2.73, 10.47, 1.02], [9.98, 4.67, 3.83], [7.78, 1.6, 1.13], [6.14, 4.0, 8.06], [7.88, 0.23, 5.56], [8.34, 6.29, 6.91]], "O": [[5.48, 2.97, 1.34], [6.13, 10.31, 7.51], [8.7, 6.6, 10.23], [1.07, 2.75, 3.5], [7.45, 3.83, 5.74], [5.76, 5.85, 6.1], [3.23, 4.54, 1.89], [3.1, 2.17, 0.78], [3.75, 4.36, 6.59], [2.18, 5.92, 9.8], [6.88, 8.64, 3.27], [9.43, 2.06, 4.14], [8.9, 9.01, 7.56], [9.5, 8.26, 4.25], [0.49, 1.26, 7.1], [3.22, 8.0, 5.74], [0.44, 7.85, 10.12], [1.55, 7.46, 7.7], [4.27, 7.07, 10.8], [7.52, 1.83, 7.85], [2.86, 1.97, 7.31], [8.53, 8.45, 1.01], [7.4, 10.42, 10.17], [4.45, 6.1, 8.44], [5.56, 2.04, 6.06], [1.55, 6.76, 2.45], [10.59, 10.38, 5.44], [4.21, 4.35, 10.41], [10.09, 2.97, 1.7], [1.1, 3.42, 8.57], [10.4, 10.5, 8.9], [8.96, 6.04, 1.89], [3.77, 8.98, 8.22], [9.56, 3.63, 7.64], [9.02, 10.63, 3.22], [6.91, 7.81, 8.64], [1.95, 9.98, 6.92], [2.05, 0.77, 4.96], [8.27, 3.54, 10.48], [4.05, 1.92, 3.88], [0.68, 9.68, 3.13], [0.82, 4.59, 6.19], [10.05, 1.69, 10.34], [2.63, 5.36, 4.24], [10.78, 5.7, 8.53], [10.75, 10.24, 0.47], [5.24, 10.61, 5.08], [6.57, 6.54, 1.02], [5.56, 8.95, 0.95], [7.49, 3.96, 2.71]], "Si": [[0.1, 4.31, 7.62], [5.37, 1.32, 4.57], [8.26, 0.95, 4.13], [0.13, 0.39, 10.17], [3.14, 0.7, 10.71], [3.99, 3.53, 0.91], [1.58, 1.93, 8.26], [7.79, 7.85, 7.28], [10.4, 3.13, 3.3], [2.66, 8.49, 7.16], [7.4, 5.48, 5.81], [6.72, 2.9, 6.92], [5.19, 7.4, 1.27], [10.21, 9.74, 3.96], [8.15, 6.88, 0.81], [2.94, 5.93, 2.73], [8.51, 5.16, 3.16], [1.1, 0.14, 6.03], [6.62, 10.12, 5.98], [1.0, 6.76, 9.08], [6.85, 2.58, 2.16], [9.11, 2.49, 0.5], [7.85, 7.92, 4.32], [3.78, 5.82, 9.87], [4.97, 5.0, 7.35]], "Y": [[4.11, 0.26, 7.55], [8.3, 4.97, 8.84], [9.18, 0.48, 7.36], [6.62, 1.67, 9.91], [9.24, 8.86, 9.8], [0.57, 6.11, 4.56], [7.33, 10.14, 1.57], [5.55, 9.18, 9.59], [1.33, 8.75, 1.18], [4.97, 7.47, 4.7], [2.56, 3.26, 5.32], [2.26, 0.94, 2.76]]}}, "density": {"method": "The volume that VASP's r²SCAN+rVV10 gave after the learned potential's quench.", "known_error": "It was 4% from the measured density (root mean square) in 45 oxide glasses and dense films.", "g_per_cm3": 3.52}, "thermal_conductivity": {"method": "Calculated by the harmonic theory of Allen and Feldman, in r²SCAN+rVV10 without spin, by our plane-wave PAW DFT code. That relaxed the cell's atoms again at its volume, to 0.003 eV/Å, and found its force constants by perturbation theory, at 500 eV and Γ. They were interpolated to 4×4×4 wavevectors, with the long-ranged forces of the Born charges. A mode's diffusivity sums its couplings to the others by the heat flux, and we gave that sum's delta function a Gaussian's standard deviation of 1.4 meV, which is four spacings of the lower half of the modes. The modes have Bose–Einstein statistics, and the structure is frozen at every temperature. Anharmonicity, the long free paths of sound waves, any electrons' heat and a film's interfaces are left out.", "known_error": "It usually reads low, and it failed its check on films. For about 55 bulk oxide glasses at room temperature, it gave a median 0.8 of the measured value, and 0.65 to 1.1 for eight in ten. About a quarter of those were measured as diffusivities, which we multiplied by our own heat capacities. For 19 oxide and nitride films the median was 0.8 too, but that range was 0.5 to 1.6, and it predicted the changes between one laboratory's films no better than assuming none. In–Zn and In–Ga–Zn oxides read 0.45 to 0.75, and no oxide of Hf or Zr could be checked. Other temperatures are nearly unchecked, and the cold values can be much lower still, as Si₃N₄'s was at 100 K.", "at_300_k_w_per_m_k": 0.822, "along_x_y_and_z_at_300_k_w_per_m_k": [0.756, 0.889, 0.821], "by_temperature_w_per_m_k": {"100 K": 0.409, "150 K": 0.57, "200 K": 0.681, "250 K": 0.762, "300 K": 0.822, "400 K": 0.904, "500 K": 0.954, "600 K": 0.987}}, "dielectric_response": {"method": "Perturbation theory in r²SCAN+rVV10 by our DFT code, on a shifted 2×2×2 mesh, with the ions' part from the harmonic modes at Γ. One soft mode can dominate that part in a cell.", "known_error": "These weren't themselves checked against measurements. In 356 oxide cells both constants were a median 2% above those of a method in VASP, whose static constant erred by about 25% against measured oxides. That one was 1.6 to 1.8 times too high for five of nine films with much La or Zr, and only 0.4 to 0.6 of the four highest measured constants, those of Nb₂O₅, SrTa₂O₆, LaLuO₃ and a bismuth borate.", "electronic_dielectric_constant": 3.14, "static_dielectric_constant": 9.41, "mean_born_charges_e": {"N": -2.34, "O": -1.94, "Si": 3.27, "Y": 3.62}}, "run_times": ["r²SCAN+rVV10 relaxation, perturbation theory with a field and Allen–Feldman sums in our DFT code (99 atoms): 435 s on 16 vCPUs (AMD EPYC)."]}